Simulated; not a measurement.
{"formula": "K2Fe2O(AsO4)2", "space_group": "Pnma", "property": "dielectric response", "method": {"name": "r²SCAN+U (U = 2.5 eV on Fe) finite displacements for the vibrations and the Born charges, by forces and Berry phases, and HSE06 perturbation theory for the electronic permittivity, at 0 K, in its magnetic order", "program": "dft", "known_error": "In our tests of this method on magnetic insulators in which HSE06 gave a value, most of them with a U, the electronic permittivity was typically 5% from the measured one (12 crystals, whose mean errors reached 10%), and the static one typically 7% (15, many measured at room temperature, whose mean errors reached 21%)."}, "notes": ["The indices and the reflectance, at normal incidence, hold well below the gap and above the vibrations, and the polarisability is by Clausius and Mossotti's relation. A single permittivity is a mean over directions, and the single index and the reflectance follow from the mean electronic permittivity. The principal indices are listed lowest first, and the birefringence is their spread.", "Tensors have x along a and y in the plane of a and b, and a Born tensor is that of the atom at its site's listed position, with a row for each direction of the field. An element's sites are numbered in the structure's order.", "The listed frequencies are harmonic, at Γ and transverse, with each degenerate set given once. Stability away from Γ wasn't calculated.", "The remaining notes are on the crystal's structure and ground state.", "A non-collinear magnetic order, of which none was calculated, may be lower.", "In our tests on oxides, the gap in r²SCAN with a U missed measured ones by 0.5 eV on average, and was about as often too wide as too narrow.", "r²SCAN+U can choose the wrong magnetic order, or give one to a crystal that really has none."], "caution": "Some of these results are doubtful; see the notes after them.", "values": {"static_permittivity": 10.7, "electronic_permittivity": 3.13, "ionic_permittivity": 7.58, "refractive_index": 1.77, "principal_refractive_indices": [1.669, 1.812, 1.819], "birefringence": 0.15, "reflectance_below_the_gap": 0.077, "electronic_polarisability_Å3_per_formula_unit": 21.9, "static_permittivity_tensor": [[9.65, 0, 0], [0, 14.6, 0], [0, 0, 7.82]], "electronic_permittivity_tensor": [[3.28, 0, 0], [0, 3.31, 0], [0, 0, 2.79]], "born_charges_e": [{"site": "K1", "mean": 1.28, "tensor": [[1.16, 0, 0.06], [0, 1.12, 0], [0, 0, 1.57]]}, {"site": "K2", "mean": 1.23, "tensor": [[1.18, 0, -0.03], [0, 1.14, 0], [-0.01, 0, 1.37]]}, {"site": "Fe1", "mean": 3.38, "tensor": [[3.77, -0.15, -0.62], [0.21, 4.32, 0.52], [0, -0.33, 2.05]]}, {"site": "Fe2", "mean": 3.62, "tensor": [[4.2, 0, -0.84], [0, 4.24, 0], [0.47, 0, 2.41]]}, {"site": "As1", "mean": 3.57, "tensor": [[3.0, 0, -0.17], [0, 4.09, 0], [0.13, 0, 3.63]]}, {"site": "As2", "mean": 3.72, "tensor": [[4.64, 0, 0.19], [0, 3.69, 0], [0.48, 0, 2.82]]}, {"site": "O1", "mean": -2.03, "tensor": [[-3.95, 0, 0.18], [0, -1.13, 0], [-0.03, 0, -1.01]]}, {"site": "O2", "mean": -1.87, "tensor": [[-1.56, 0, 0.92], [0, -1.98, 0], [0.72, 0, -2.09]]}, {"site": "O3", "mean": -1.54, "tensor": [[-1.14, 0, -0.27], [0, -1.28, 0], [-0.5, 0, -2.21]]}, {"site": "O4", "mean": -1.54, "tensor": [[-1.41, 0, -0.09], [0, -1.25, 0], [-0.07, 0, -1.97]]}, {"site": "O5", "mean": -2.15, "tensor": [[-2.44, 0, -0.45], [0, -2.76, 0], [-0.36, 0, -1.25]]}, {"site": "O6", "mean": -1.88, "tensor": [[-1.37, -0.44, 0.07], [-0.59, -2.84, 0.73], [0.01, 0.54, -1.44]]}, {"site": "O7", "mean": -1.95, "tensor": [[-2.36, -0.53, -0.51], [-0.52, -2.26, -0.73], [-0.35, -0.46, -1.23]]}], "infrared_active_frequencies_cm-1": [26, 56, 60, 66, 79, 81, 89, 91, 98, 101, 102, 107, 118, 130, 131, 135, 137, 154, 158, 163, 176, 176, 178, 185, 186, 195, 211, 213, 228, 241, 242, 243, 289, 290, 296, 306, 311, 321, 323, 339, 358, 358, 368, 369, 397, 398, 416, 419, 428, 428, 450, 451, 451, 477, 487, 513, 517, 518, 589, 593, 722, 725, 726, 727, 778, 797, 807, 809, 877, 877, 879, 894, 928, 929], "permittivity_that_each_adds": [0.0, 0.57, 0.16, 0.29, 0.29, 0.0, 0.88, 0.42, 0.09, 0.08, 0.08, 0.18, 0.13, 0.12, 0.04, 0.31, 0.09, 0.0, 0.03, 0.04, 0.0, 0.25, 0.2, 0.0, 0.01, 0.0, 0.0, 0.01, 0.29, 0.0, 0.46, 0.08, 0.0, 0.1, 0.07, 0.01, 0.0, 0.06, 0.01, 0.05, 0.0, 0.16, 0.15, 0.0, 0.2, 0.12, 0.0, 0.29, 0.4, 0.0, 0.01, 0.0, 0.03, 0.07, 0.01, 0.05, 0.0, 0.03, 0.02, 0.05, 0.23, 0.01, 0.0, 0.12, 0.06, 0.01, 0.01, 0.0, 0.04, 0.05, 0.0, 0.0, 0.02, 0.0], "other_optical_frequencies_cm-1": [28, 57, 61, 61, 62, 67, 69, 70, 71, 78, 93, 94, 98, 100, 100, 103, 104, 105, 110, 112, 119, 130, 132, 135, 136, 145, 149, 151, 155, 162, 164, 171, 173, 176, 179, 181, 185, 208, 208, 216, 217, 219, 222, 224, 228, 235, 241, 261, 261, 296, 299, 299, 305, 305, 333, 338, 338, 343, 344, 345, 347, 385, 386, 395, 395, 396, 409, 410, 411, 412, 419, 438, 438, 441, 441, 451, 474, 479, 500, 504, 513, 553, 553, 572, 572, 722, 723, 723, 725, 745, 747, 750, 750, 798, 801, 810, 812, 857, 857, 888, 891, 928, 945], "highest_polar_longitudinal_frequency_cm-1": 947}, "structure": {"cell": {"a": 8.55, "b": 5.772, "c": 17.908}, "sites": [["K", "4c", 0.0436, 0.25, 0.2337], ["K", "4c", 0.0959, 0.25, 0.6315], ["Fe", "4a", 0, 0, 0], ["Fe", "4c", 0.2146, 0.25, 0.4326], ["As", "4c", 0.183, 0.25, 0.8518], ["As", "4c", 0.3244, 0.25, 0.0592], ["O", "4c", 0.0075, 0.25, 0.4754], ["O", "4c", 0.0448, 0.25, 0.9226], ["O", "4c", 0.0852, 0.25, 0.7728], ["O", "4c", 0.322, 0.25, 0.1518], ["O", "4c", 0.4391, 0.25, 0.4341], ["O", "8d", 0.1984, 0.5128, 0.3616], ["O", "8d", 0.2328, 0.0076, 0.0249]], "relaxed_in": "r²SCAN+U (U = 2.5 eV on Fe)", "starting_structure": "a calculated one from the Materials Project"}, "ground_state": {"method": "r²SCAN+U", "program": "dft", "energy_above_hull_meV_per_atom": 0, "magnetic_order": "antiferromagnetic"}, "notes_on_the_results": {"notes": ["Those differ slightly, which adds to the error of any difference between the runs, and can by itself fail a check.", "Perturbation theory here doesn't take r²SCAN with spin, so the electronic permittivity is HSE06's, on the same structure. The field's k-mesh was a little too coarse. So HSE06's response is corrected by half of the change that PBEsol+U shows from that mesh to a converged one, since HSE06's electronic permittivity changed by about that share in our tests. Uncorrected, the mean electronic permittivity is 3.12.", "Of the 7.58 that the ions add to the mean permittivity, 0.88 comes from the vibration at 89 cm⁻¹ (kinetic energy 31% As, 27% O, 23% Fe and 20% K). The lowest vibration that adds 0.1 or more is at 56 cm⁻¹ (67% K and 21% O), and adds 0.57. The polar vibrations' mean frequency, weighted by what each adds and taken over inverse squares, is 110 cm⁻¹.", "The lowest optical vibration's kinetic energy is 34% As, 31% O and 26% Fe, and the highest one's 81% O and 19% As.", "The structure's symmetry forbids piezoelectricity.", "For comparison, the crystal was relaxed again and calculated wholly in PBEsol, with a U of 3.5 eV on Fe. Its volume there is the same. Its gap on the k-mesh is then 1.32 eV. That gives a mean electronic permittivity of 3.74 and a static one of 13.5, with the lowest vibration at 21 cm⁻¹. That relaxation, and any run in PBEsol with phonons or Berry phases, count in this record's times, but not in its values."]}, "run_times": {"this_property": ["r²SCAN+U finite-difference Γ-point phonons with their ground state (60 atoms, 24 k-points, spin-polarised): 51 min on 16 vCPUs (AMD EPYC).", "r²SCAN+U single point with Berry-phase polarisation, 56 runs (60 atoms, 40 k-points, spin-polarised): 35 s to 6.6 min each on 16 vCPUs, summing to 2.0 h.", "HSE06 single point (60 atoms, 6 k-points, spin-polarised): 85 s on 16 vCPUs (AMD EPYC).", "HSE06 DFPT permittivity and Born charges with their ground state (60 atoms, 6 k-points, spin-polarised): 79 min on 32 vCPUs (Intel Xeon).", "PBEsol+U single point, 3 runs (60 atoms, spin-polarised): from 10 s (12 k-points) to 1.7 min (60 k-points) on 16 vCPUs, summing to 2.4 min.", "PBEsol+U single point with band energies, 4 runs (60 atoms, 60 k-points, spin-polarised): from 67 s to 1.8 min (both of those: bands at 12 k-points) on 16 vCPUs (Intel Xeon), summing to 5.7 min.", "PBEsol+U DFPT permittivity and Born charges with their ground state (60 atoms, 6 k-points, spin-polarised): 20 min on 16 vCPUs (Intel Xeon).", "PBEsol+U DFPT permittivity and Born charges with their ground state (60 atoms, 24 k-points, further k-points of its own for the field's response, spin-polarised): 18 min on 16 vCPUs (Intel Xeon).", "PBEsol+U relaxation (60 atoms, 12 k-points, spin-polarised, 6 steps): 40 s on 16 vCPUs (Intel Xeon).", "PBEsol+U DFPT Γ-point phonons, permittivity and Born charges with their ground state (60 atoms, 24 k-points, further k-points of its own for the field's response, spin-polarised): 41 min on 16 vCPUs (AMD EPYC).", "Together these used 111 vCPU-hours."]}}